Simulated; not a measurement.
{"formula": "FrAmCl3", "space_group": "I4/mcm", "property": "orbital make-up of the electronic states", "method": {"name": "r²SCAN+rVV10, with Löwdin's projections of the states", "program": "our DFT code", "known_error": "In our tests on 61 crystals, our DFT code and VASP agreed within 0.05 eV on a centre and 1 point on a share nine times in ten, but another choice of orbitals often changes a share by 10 to 60% of itself, and typically moves a centre by 0.1 eV, or by 0.3 for an early metal's d and 0.7 for a metal's p."}, "notes": ["Our DFT code projects the states on free atoms' orbitals, made orthogonal by Löwdin's method, and our own script averages over energy, so counts and shares are approximate.", "A shell's centre is the mean energy of the middle 80% of its filled states, over all its element's atoms, and its marks are the means around their 10% and 90% points. Its count includes its share of the bonds, so a formally empty shell has one too.", "Energies are from the valence-band top, and states are counted down to −12 eV, or −17 for Am 6d and Cl 3p. A shell may have gaps between its marks, so its centre is a mean and needn't be a level. Weight in a distant band can pull a mark far out, and the centre too.", "In reality the 5f states of Am are much changed by spin–orbit coupling and by correlation, which are left out, so their figures are only a rough guide.", "The shares of the highest filled and the lowest empty state are means over any states that are degenerate with them. Those within 0.3 eV can differ, since a flatter band nearby can outweigh that state.", "The d shell of Am is wide enough to take in part of the neighbours' states, so its weight in the filled states can be too high.", "The remaining notes are on the crystal's structure and ground state.", "Nearly all the compounds of Am and Fr from which the hull is built are copies of like elements' compounds, so a missing competing phase is likelier than usual.", "A partly filled 5f shell has several states in r²SCAN, and a calculation can end in one that is up to 0.1 eV per atom above the lowest, with another gap and another ranking of the magnetic orders. In our tests against measurement, r²SCAN bound trivalent americium too weakly, by about 0.8 eV for each Am atom, and tetravalent by 0.4. So it can make americium divalent where it really isn't.", "The ground state's moments on americium are the spins alone, without the orbital moments that spin–orbit coupling brings. In trivalent americium, the usual kind, the orbital moment cancels the spin, so americium may really have no moment.", "r²SCAN puts the filled 5f levels of americium too high and the empty ones too low, so the real gap may be much wider than r²SCAN's, as it was by 1.5 to 2 eV in our tests of three dioxides.", "The ground state's two gaps alone don't show whether spin–orbit coupling has inverted the bands.", "With spin–orbit coupling a gap in r²SCAN+rVV10 is usually too narrow, unless the bands are inverted, so it needn't be nearer the real one than the gap without.", "r²SCAN+rVV10 can choose the wrong magnetic order, or give one to a crystal that really has none."], "caution": "Some of these results are doubtful; see the notes after them.", "structure": {"cell": {"a": 7.824, "c": 11.344}, "sites": [["Fr", "4b", 0, 0.5, 0.25], ["Am", "4c", 0, 0, 0], ["Cl", "4a", 0, 0, 0.25], ["Cl", "8h", 0.2017, 0.7017, 0]], "relaxed_in": "r²SCAN+rVV10", "starting_structure": "a guess, made by putting other elements into another crystal's structure, with its cell estimated from like compounds, by learned potentials and a fit to DFT's volumes"}, "values": {"filled_shells": {"Am 6d": {"electrons_per_atom": 1.0, "centre_eV": -5.83, "lower_mark_eV": -7.7, "upper_mark_eV": -5.0}, "Am 5f": {"electrons_per_atom": 7.0, "centre_eV": -0.31, "lower_mark_eV": -0.5, "upper_mark_eV": -0.2}, "Cl 3p": {"electrons_per_atom": 5.5, "centre_eV": -5.43, "lower_mark_eV": -6.3, "upper_mark_eV": -4.9}}, "shares_within_0.3_eV_of_the_valence_band_top_percent": {"Am 5f": 95, "Cl 3p": 3, "Am 6d": 1, "the rest": 1}, "shares_within_0.3_eV_of_the_conduction_band_bottom_percent": {"Cl 3p": 2, "Am 6d": 1, "the rest": 97}, "shares_of_the_highest_filled_state_percent": {"Am 5f": 93, "Cl 3p": 7}, "shares_of_the_lowest_empty_state_percent": {"the rest": 100}, "other_spins_edge_below_the_valence_band_top_eV": 4.75, "other_spins_edge_above_the_conduction_band_bottom_eV": 0.24, "top_and_bottom_have_opposite_spins": false}, "ground_state": {"method": "r²SCAN+rVV10", "program": "our DFT code", "energy_above_hull_meV_per_atom": 13, "magnetic_order": "ferromagnetic"}, "notes_on_the_results": {"notes": ["The rest of the states lies in shells that aren't named, such as most elements' outer s, or in no orbital, as between the atoms. At the conduction-band bottom it is so large that the named shells are a poor description. Most metals' empty p shells aren't projected on, so their neighbours' counts and shares take in part of that weight."]}, "run_times": {"this_property": ["Our DFT code, r²SCAN+rVV10 single point with density of states (10 atoms, 5×5×5 k-mesh, 10×10×10 k-mesh for the density of states, spin-polarised): 61 s on 16 vCPUs (Intel Xeon)."]}}